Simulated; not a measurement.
{"reaction": "MnCp(CO)2(PMe3) → MnCp(CO)(PMe3) + CO", "what": "Loss of CO from dicarbonyl(cyclopentadienyl)(trimethylphosphine)manganese as a neutral molecule, in the gas", "ligands": {"Cp": "cyclopentadienyl", "CO": "carbonyl", "PMe3": "trimethylphosphine"}, "about": "Each species is calculated as one uncharged molecule in vacuum, in its lowest form found, whatever its form in a real solid, liquid or vapour. Molecules are chosen to fill series, and some have never been made.", "series": ["Loss of CO from MnCp(CO)2Z (Z neutral) as a neutral molecule, in the gas"], "method": {"program": "The DFT code, in Gaussian basis sets, with all electrons and scalar relativity (X2C).", "structures": "Shapes, conformers and spins were searched with the learned potential OrbMol-v2. The lowest few of each spin were then relaxed in PBE0-D3(BJ), which also gave the harmonic vibrations. That used x2c-TZVPPall on C and H, and the energies' basis on other atoms.", "energies": "Single points on those structures, each with a search for lower electronic states, in x2c-TZVPPall (quadruple zeta from K on) with added diffuse functions, and with no counterpoise correction. Open shells are unrestricted, and so is a singlet where that lowers it. Each species has the spin that is lowest in ωB97M-V, which is the main method. ωB97M(2) is a double hybrid. Its second-order term can fail badly for a partly filled d shell, above all in the first row.", "CCSD(T)": "On restricted Hartree–Fock orbitals, in x2c-TZVPPall, plus MP2's change on going to x2c-QZVPPall with added diffuse functions. Hf to Hg instead have cc-pwCVTZ-PP and cc-pwCVQZ-PP, with core potentials. The valence is correlated, with any shells just under it, and the rest is frozen. It isn't extrapolated to a complete basis.", "thermal_terms": "An ideal gas at 1 bar, of rigid rotors with PBE0-D3(BJ)'s unscaled harmonic vibrations. The entropy of modes under about 100 cm⁻¹ is damped by Grimme's formula. Only one conformer counts, so entropies and free energies of floppy molecules are rough. All the methods share these terms, and the spin–orbit shift.", "charges_and_bond_orders": "Intrinsic charges and spin populations come from the DFT code's own form of intrinsic atomic orbitals, and bond orders are Wiberg–Mayer indices in similar orbitals.", "spin_orbit_coupling": "Only degenerate radicals' first-order lowering is counted, from their PBE0 orbitals, or for a free atom from the DFT code's built-in PBE atom."}, "check_against_measurements": "On 25 measured binding enthalpies of neutral ligands (mostly CO on transition metals, and amines and ethers on group 13), ωB97M-V is off by a mean of 13 kJ/mol (12%), and misses the marks that were set beforehand. Its changes between like molecules are 52% off, and 23 of the 27 clear ones have the right sign. The other methods' mean errors are PBE0-D3(BJ) 14% (a miss), r²SCAN-D4 17% (a miss), ωB97M(2) 27% (a miss), CCSD(T) 9.9% on 18. CCSD(T)'s leaves out 2 cases with a free Cu atom or opposed spins, withheld by a rule made after this check showed that such values can be far off.", "check_of_the_search": "Of 139 random reactions that were searched again, with 2.5 times the effort and other random starts, 0 of 263 species and 2 of 32 saddles came out over 4 kJ/mol lower. The largest fall in a barrier was 41 kJ/mol (13%). The reaction enthalpies moved by a mean of 0.1 kJ/mol (0.04%). That leaves out 1 whose repeat hadn't ended.", "doubts": ["Some of these results are doubtful; see the notes after them."], "products_less_reactants": {"enthalpy_at_298_K_kJ_per_mol": {"ωB97M-V": 176.7, "PBE0-D3(BJ)": 199.8, "r²SCAN-D4": 243.4, "ωB97M(2)": 321.8, "CCSD(T)": 226.0}, "agreement": "The 5 values agree on its sign. They span 145 kJ/mol, or 82% of ωB97M-V's.", "its_parts_kJ_per_mol": {"ωB97M-V electronic energy": 187.4, "spin–orbit shift": 0.0, "PBE0-D3(BJ) zero-point energy": -16.5, "heating to 298 K": 5.8}, "PBE0-D3(BJ)_entropy_at_298_K_J_per_mol_K": 192, "ωB97M-V_Gibbs_energy_at_1_bar_kJ_per_mol": {"298 K": 119, "500 K": 81, "700 K": 42}, "D3(BJ)_dispersion's_part_of_PBE0's_value_kJ_per_mol": 19.6}, "the_broken_bond_in_PBE0-D3(BJ)": {"ligand": "CO", "distances_Å": {"Mn–C": 1.755}, "bond_order": 1.11, "relaxed_force_constant_N_per_m": 362, "ligand's_intrinsic_charge_e": -0.21, "ligand's_Bader_charge_e": -0.34, "electronic_energy_to_part_the_unrelaxed_fragments_kJ_per_mol": 249, "their_relaxation_afterwards_kJ_per_mol": {"the rest": -34, "the ligand": -5}}, "ceilings_on_the_rate": {"method": "A rough ceiling, as no path was searched: the equilibrium constant, times the rate at which the two products would rejoin if every collision of hard spheres 5 Å across did so, and at most kT/h. A barrier to rejoining, a change of spin or the need to line up makes the real rate lower, perhaps by powers of ten. It's the forward rate alone, in the high-pressure limit, so a small molecule at a reactor's pressure can be far slower, and a surface far faster. The rates aren't checked against measurements, and an error of 10 kJ/mol changes one 8-fold at 300 °C. The methods share their entropies, whose error can be tenfold too, and isn't in the spread.", "200 °C": {"log10_of_the_rate_per_s": {"ωB97M-V": 0.4, "PBE0-D3(BJ)": -2.1, "r²SCAN-D4": -7.0, "ωB97M(2)": -15.6, "CCSD(T)": -5.0}, "spread_across_methods_in_powers_of_ten": 16.0, "in_ωB97M-V": {"set_by": "the products' parting", "ΔH_kJ_per_mol": 177, "log10_of_the_prefactor_of_exp(−ΔH/RT)_per_s": 19.9}}, "300 °C": {"log10_of_the_rate_per_s": {"ωB97M-V": 3.8, "PBE0-D3(BJ)": 1.7, "r²SCAN-D4": -2.3, "ωB97M(2)": -9.5, "CCSD(T)": -0.7}, "spread_across_methods_in_powers_of_ten": 13.2, "in_ωB97M-V": {"set_by": "the products' parting", "ΔH_kJ_per_mol": 176, "log10_of_the_prefactor_of_exp(−ΔH/RT)_per_s": 19.8}}, "400 °C": {"log10_of_the_rate_per_s": {"ωB97M-V": 6.1, "PBE0-D3(BJ)": 4.3, "r²SCAN-D4": 0.9, "ωB97M(2)": -5.1, "CCSD(T)": 2.3}, "spread_across_methods_in_powers_of_ten": 11.3, "in_ωB97M-V": {"set_by": "the products' parting", "ΔH_kJ_per_mol": 176, "log10_of_the_prefactor_of_exp(−ΔH/RT)_per_s": 19.7}}}, "species": [{"species": "MnCp(CO)2(PMe3)", "name": "dicarbonyl(cyclopentadienyl)(trimethylphosphine)manganese", "formula": "C10H14MnO2P", "spin": "singlet", "spins_tried": ["singlet", "triplet", "quintet"], "starts_relaxed": {"by the learned potential": 46, "by DFT, until clearly higher": 9}, "in_PBE0-D3(BJ)": {"bonds_to_the_centre": [{"ligand": "Cp", "count": 1, "binds": "by 5 of its 5 possible donor atoms", "distances_Å": {"Mn–C": [2.117, 2.117, 2.134, 2.134, 2.134]}, "sum_of_those_bonds'_orders": 1.27, "ligand's_intrinsic_charge_e": -0.37}, {"ligand": "CO", "count": 2, "distances_Å": {"Mn–C": 1.755}, "bond_order": 1.11, "relaxed_force_constant_N_per_m": 362, "ligand's_intrinsic_charge_e": -0.21}, {"ligand": "PMe3", "count": 1, "distances_Å": {"Mn–P": 2.187}, "bond_order": 0.64, "relaxed_force_constant_N_per_m": 196, "ligand's_intrinsic_charge_e": 0.32}], "angles_degrees": {"C–Mn–C": [93], "C–Mn–Cp": [125], "C–Mn–P": [90], "Cp–Mn–P": [124]}, "centre's_charge_e": {"intrinsic": 0.46, "Bader": 0.82}, "dipole_moment_D": 4.18, "highest_filled_level_eV": -5.88, "orbital_gap_eV": 5.48, "zero_point_energy_kJ_per_mol": 573.8, "entropy_at_298_K_J_per_mol_K": 519, "strongest_harmonic_infrared_bands_[cm⁻¹,km/mol]": [[633, 62], [656, 68], [966, 152], [1996, 996], [2047, 848]], "atoms_Å": "Mn 0.000 0.000 0.000; C 1.943 0.270 -0.796; C 1.238 1.491 -0.852; C 0.906 1.873 0.478; C 1.408 0.874 1.345; C 2.054 -0.117 0.569; H 2.324 -0.279 -1.642; H 0.989 2.037 -1.748; H 0.372 2.763 0.771; H 1.328 0.877 2.421; H 2.544 -1.001 0.943; C -1.432 0.607 -0.814; O -2.358 1.034 -1.353; C -0.161 -1.594 -0.717; O -0.235 -2.644 -1.191; C -1.870 0.686 2.776; P -1.232 -0.636 1.690; C -0.447 -1.768 2.889; C -2.761 -1.541 1.289; H -2.488 1.360 2.183; H -2.466 0.280 3.597; H -1.040 1.260 3.188; H 0.447 -1.304 3.307; H -0.144 -2.677 2.368; H -1.128 -2.028 3.702; H -3.309 -1.817 2.192; H -2.511 -2.444 0.730; H -3.396 -0.917 0.659"}}, {"species": "MnCp(CO)(PMe3)", "name": "carbonyl(cyclopentadienyl)(trimethylphosphine)manganese", "formula": "C9H14MnOP", "spin": "triplet", "⟨S²⟩_in_ωB97M-V": 2.064, "spins_tried": ["singlet", "triplet", "quintet"], "electronic_energies_of_other_low_spins_over_this_one_kJ_per_mol": {"broken-symmetry singlet (a mixture of spins, with ⟨S²⟩ = 0.68 in ωB97M-V)": {"ωB97M-V": 36.1, "PBE0-D3(BJ)": 39.5, "r²SCAN-D4": 23.8, "ωB97M(2)": 11.7}}, "starts_relaxed": {"by the learned potential": 102, "by DFT, until clearly higher": 9}, "in_PBE0-D3(BJ)": {"bonds_to_the_centre": [{"ligand": "Cp", "count": 1, "binds": "by 5 of its 5 possible donor atoms", "distances_Å": {"Mn–C": [2.157, 2.16, 2.189, 2.196, 2.205]}, "sum_of_those_bonds'_orders": 1.04, "ligand's_intrinsic_charge_e": -0.56}, {"ligand": "CO", "count": 1, "distances_Å": {"Mn–C": 1.756}, "bond_order": 1.27, "relaxed_force_constant_N_per_m": 346, "ligand's_intrinsic_charge_e": -0.34}, {"ligand": "PMe3", "count": 1, "distances_Å": {"Mn–P": 2.266}, "bond_order": 0.59, "relaxed_force_constant_N_per_m": 150, "ligand's_intrinsic_charge_e": 0.24}], "angles_degrees": {"C–Mn–Cp": [129], "C–Mn–P": [93], "Cp–Mn–P": [137]}, "centre's_charge_e": {"intrinsic": 0.66, "Bader": 0.85}, "centre's_intrinsic_spin_population": 2.22, "dipole_moment_D": 4.72, "highest_filled_level_eV": -4.69, "orbital_gap_eV": 3.57, "zero_point_energy_kJ_per_mol": 543.9, "entropy_at_298_K_J_per_mol_K": 514, "strongest_harmonic_infrared_bands_[cm⁻¹,km/mol]": [[584, 36], [808, 82], [969, 149], [1306, 40], [1961, 1298]], "atoms_Å": "Mn 0.000 0.000 0.000; C 1.373 -1.575 0.676; C 1.920 -0.941 -0.469; C 2.108 0.425 -0.170; C 1.692 0.636 1.183; C 1.266 -0.605 1.702; H 1.127 -2.621 0.764; H 2.128 -1.419 -1.414; H 2.515 1.176 -0.827; H 1.732 1.572 1.716; H 0.877 -0.775 2.694; C -0.698 1.568 -0.374; O -1.134 2.618 -0.615; C -1.977 -2.932 -0.394; P -1.903 -1.111 -0.527; C -3.355 -0.601 0.451; C -2.464 -0.835 -2.239; H -1.769 -3.226 0.636; H -1.209 -3.371 -1.032; H -2.954 -3.321 -0.688; H -3.172 -0.807 1.507; H -3.502 0.472 0.334; H -4.254 -1.132 0.133; H -1.703 -1.191 -2.933; H -2.597 0.235 -2.400; H -3.404 -1.355 -2.438"}}, {"species": "CO", "name": "carbon monoxide", "formula": "CO", "smiles": "[C-]#[O+]", "spin": "singlet"}], "notes_on_the_results": {"doubts": ["ωB97M-V's reaction energy is 49 kJ/mol below CCSD(T)'s 237 (both electronic), so the main value is unsure.", "The reaction energy by ωB97M(2) lies 78 kJ/mol outside the range of ωB97M-V, PBE0-D3(BJ) and r²SCAN-D4. Either side may be wrong, as where one determinant describes a species badly."]}, "run_times": ["search over shapes, conformers and spins, with the learned potential OrbMol-v2, 3 runs (2 to 28 atoms): 11 to 447 s each on 4 vCPUs (AMD EPYC, Intel Xeon).", "PBE0-D3(BJ) relaxations and vibrations, in the DFT code, 2 runs (26 to 28 atoms): 2,499 to 3,805 s each on 16 vCPUs (AMD EPYC).", "single points in four functionals, with PBE0's charges and bond orders, in the DFT code, 3 runs (26 to 28 atoms): 554 to 828 s each on 16 vCPUs (AMD EPYC).", "PBE0-D3(BJ) relaxations and vibrations, in the DFT code (2 atoms): 6 s on 4 vCPUs (AMD EPYC).", "single points in four functionals, with PBE0's charges and bond orders, in the DFT code (2 atoms): 9 s on 4 vCPUs (AMD EPYC).", "CCSD(T) in a triple-zeta basis, and MP2 in a quadruple-zeta one, in the DFT code, 2 runs (26 to 28 atoms): 97 to 375 s each on one H200.", "CCSD(T) in a triple-zeta basis, and MP2 in a quadruple-zeta one, in the DFT code (2 atoms): 3 s on 4 vCPUs (AMD EPYC).", "PBE0-D3(BJ) single points of the two unrelaxed fragments, in the DFT code (26 atoms): 64 s on 8 vCPUs (AMD EPYC)."]}